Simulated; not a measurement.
{"formula": "Cs2MnZrSe4", "space_group": "Fddd", "property": "electric field gradients and quadrupole couplings", "method": {"name": "r²SCAN+rVV10", "program": "dft", "known_error": "In our tests on 74 crystals, none a known magnet or with a U, 83 quadrupole couplings lay typically 10% from the measured ones, but small ones can be far off, and in four salts with nearly degenerate d orbitals Fe's Mössbauer splittings were mostly 1.6 to 3 times too large."}, "notes": ["The gradients are for atoms at rest. Vzz is the tensor's principal value of largest size. A coupling is the size of eQVzz/h, for the isotope's tabulated quadrupole moment Q (Stone, IAEA, INDC(NDS)-0833, 2021).", "The gradients are those of the magnetic state, whose order, uneven filling of the orbitals or slight distortion can give a site a gradient or an asymmetry that the structure's symmetry forbids. Where it makes a site's atoms differ, the largest is given. An NQR line leaves out the hyperfine field of that order, which would split it.", "The remaining notes are on the crystal's structure and ground state.", "Without a U, the gap in r²SCAN+rVV10 of a compound with moments on an open d shell can be several times too narrow.", "r²SCAN+rVV10 can choose the wrong magnetic order, or give one to a crystal that really has none."], "structure": {"origin_choice": 2, "cell": {"a": 6.279, "b": 14.298, "c": 25.559}, "sites": [["Cs", "16g", 0.125, 0.125, 0.447], ["Mn", "8a", 0.125, 0.125, 0.125], ["Zr", "8b", 0.125, 0.125, 0.625], ["Se", "32h", 0.1264, 0.2756, 0.3206]], "relaxed_in": "r²SCAN+rVV10", "starting_structure": "a calculated one from the Alexandria database"}, "values": {"sites": {"Cs": {"Vzz_1e21_V_per_m2": 4.44, "asymmetry": 0.16, "isotope": "133Cs", "quadrupole_coupling_size_MHz": 0.368, "highest_NQR_line_MHz": 0.079}, "Mn": {"Vzz_1e21_V_per_m2": -3.05, "asymmetry": 0.04, "Vzz_axis": "along a", "isotope": "55Mn", "quadrupole_coupling_size_MHz": 24.3, "highest_NQR_line_MHz": 7.3}, "Zr": {"Vzz_1e21_V_per_m2": -4.14, "asymmetry": 0.53, "isotope": "91Zr", "quadrupole_coupling_size_MHz": 17.6, "highest_NQR_line_MHz": 5.04}, "Se": {"Vzz_1e21_V_per_m2": 7.38, "asymmetry": 0.55}}}, "ground_state": {"method": "r²SCAN+rVV10", "program": "dft", "energy_above_hull_meV_per_atom": 62, "magnetic_order": "antiferromagnetic"}, "notes_on_the_results": {"notes": ["By Löwdin's projections, Mn's d orbitals hold 5.36 electrons, and dxy + dx²−y² − (dxz + dyz)/2 − dz² is −0.05, with z along the axis of Vzz. These counts move charge from anions to cations, so they compare only between sites with like neighbours, and to about 0.03 electron. A positive imbalance makes Vzz more positive, but uneven p orbitals, which aren't counted, often outweigh it."]}, "run_times": {"this_property": ["r²SCAN+rVV10 single point with electric field gradients (32 atoms, 40 k-points, spin-polarised): 91 s on 16 vCPUs (Intel Xeon).", "r²SCAN+rVV10 single point (32 atoms, 40 k-points, spin-polarised): 2.2 min on 16 vCPUs (Intel Xeon).", "Together these used 60 vCPU-minutes."]}}